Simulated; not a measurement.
{"formula": "PbSn(PO4)2", "space_group": "P2_1/c", "property": "relaxed structure and formation energy", "method": {"name": "r²SCAN", "program": "dft", "known_error": "On oxides and halides in our tests, it missed measured formation enthalpies by 0.07 eV per atom and volumes by 1% on average. Its competing phases and elements may have used any of our builds. Put on one zero, their energies agreed within 0.13 meV per atom in nine of ten, but about one magnetic run in fifty ended in another state."}, "notes": ["A learned potential took the relaxation's first steps, and DFT finished it. No distortion of lower symmetry was looked for, except any that an order of spins or orbitals brings, so the crystal may be unstable against one.", "The values with spin–orbit coupling rest on a further run, with no atom moved. All the others leave it out. In our tests on four compounds of Pb, formation energies lay 0.12 eV per atom below measured enthalpies on average without the coupling, and 0.03 below with it.", "The hull is built from a list of measured and predicted phases of these elements, in the same method. Most of those were relaxed by a learned potential and then loosely by DFT, which in a few left the potential's cell as it was.", "Without spin–orbit coupling, which lowers free atoms of Tl, Pb, Bi and Po, the cohesive energy is too high.", "A label such as P1 counts that element's sites, in the structure's order.", "The formation energy is relative to fcc Pb, grey Sn, black P (measured enthalpies usually start from red P or else from white P, which lies higher) and O₂ molecules.", "Our list of phases has no other structure of this formula, so none was compared.", "The gap in r²SCAN is typically 20 to 30% too narrow, by our tests.", "With spin–orbit coupling a gap in r²SCAN is usually too narrow, so it needn't be nearer the real one than the gap without."], "caution": "Some of these results are doubtful; see the notes after them.", "values": {"formation_energy_eV_per_atom": -2.181, "energy_above_hull_meV_per_atom": 0, "cohesive_energy_eV_per_atom": 5.15, "band_gap_eV": 4.72, "gap_is_direct": false, "least_direct_gap_eV": 4.77, "density_g_per_cm3": 5.38, "volume_Å3_per_atom": 13.26, "magnetic_order": "none", "formation_energy_with_spin_orbit_eV_per_atom": -2.149, "band_gap_with_spin_orbit_eV": 4.48, "least_direct_gap_with_spin_orbit_eV": 4.51, "dimensions_of_bonding": 3, "is_polar": false, "nearest_neighbours_Å": {"P–O": 1.5, "Sn–O": 2.02, "Pb–O": 2.29}, "neighbours": {"Pb": "5 O (2 at 2.29 to 2.40 and 3 at 2.72 to 2.74 Å, the nearest two 80° apart) [1 more O at 3.06 Å]", "Sn": "6 O at 2.02 to 2.07 Å [SnO₆ octahedron, angles 82 to 98°]", "P1 and P2": "4 O at 1.50 to 1.56 Å", "O1, O3, O6 and O8": "1 P at 1.52 to 1.55 Å and 1 Sn at 2.02 to 2.05 Å (P–O–Sn 131 to 138°)", "O2 and O7": "1 P at 1.56 Å, 1 Sn at 2.05 to 2.07 Å (P–O–Sn 133°) and 1 Pb at 2.73 to 2.74 Å", "O4": "1 P at 1.50 Å and 1 Pb at 2.29 Å (P–O–Pb 141°)", "O5": "1 P at 1.53 Å and 2 Pb at 2.40 and 2.72 Å"}, "shortest_distances_of_other_pairs_Å": {"Pb–Sn": 3.86, "Pb–Pb": 3.9}, "lowest_mixture_of_other_formulas": [{"formula": "PbSn4(PO4)6", "space_group": "R-3", "share_of_atoms": 0.729, "formation_energy_eV_per_atom": -2.199, "structure_is_by_analogy": true}, {"formula": "Pb3(PO4)2", "space_group": "C2/c", "share_of_atoms": 0.271, "formation_energy_eV_per_atom": -2.068, "structure_is_from": "the Materials Project"}], "energy_above_that_mixture_meV_per_atom": -18}, "structure": {"cell": {"a": 4.856, "b": 14.801, "c": 9.897, "beta": 116.52}, "sites": [["Pb", "4e", 0.1218, 0.0988, 0.4081], ["Sn", "4e", 0.1857, 0.1418, 0.9506], ["P", "4e", 0.1744, 0.7367, 0.8894], ["P", "4e", 0.4485, 0.5239, 0.7038], ["O", "4e", 0.021, 0.6787, 0.4173], ["O", "4e", 0.0681, 0.7336, 0.716], ["O", "4e", 0.1044, 0.5388, 0.662], ["O", "4e", 0.1081, 0.6502, 0.949], ["O", "4e", 0.3695, 0.0046, 0.627], ["O", "4e", 0.4316, 0.1091, 0.8387], ["O", "4e", 0.4698, 0.2486, 0.5365], ["O", "4e", 0.4798, 0.0617, 0.1227]], "relaxed_in": "r²SCAN", "before_relaxation": {"source": "a calculated one from the Materials Project", "space_group": "P2_1/c", "cell": {"a": 4.931, "b": 15.073, "c": 10.019, "beta": 116.78}, "sites": [["Pb", "4e", 0.125, 0.1006, 0.4108], ["Sn", "4e", 0.1861, 0.1415, 0.9498], ["P", "4e", 0.1719, 0.7374, 0.8905], ["P", "4e", 0.4473, 0.5235, 0.7035], ["O", "4e", 0.0175, 0.6788, 0.4167], ["O", "4e", 0.0649, 0.7341, 0.7171], ["O", "4e", 0.1057, 0.5392, 0.6623], ["O", "4e", 0.1095, 0.6517, 0.9507], ["O", "4e", 0.3715, 0.0046, 0.6272], ["O", "4e", 0.4321, 0.1073, 0.8392], ["O", "4e", 0.4733, 0.2495, 0.5355], ["O", "4e", 0.4774, 0.0621, 0.1242]]}}, "notes_on_the_results": {"notes": ["Through its 5 O, Pb shares edges with 1 Pb and 1 Sn, and corners with 5 P. Through its 6 O, Sn shares an edge with 1 Pb, and corners with 6 P. Through its 4 O, P1 shares corners with 3 Pb and 3 Sn. Through its 4 O, P2 shares corners with 2 Pb and 3 Sn.", "The relaxed crystal is itself among the listed phases, one from the Materials Project, and the Materials Project or the COD lists a sample in its space group.", "No moments survive from a start with parallel spins.", "The band gap is indirect, from a point near k = (0.28, 0.08, −0.57) to a point near k = (0.04, 0, 0.36). The least direct gap lies at a point near k = (0.02, 0, 0.41). Here k is in the reciprocal axes of the conventional cell.", "Its band edges weren't searched for again with spin–orbit coupling, so its gap with that may be too wide."]}, "run_times": {"relaxation_and_ground_state": ["The learned potential PET-MAD, first guess at the structure, which DFT may not use (48 atoms): 28 s on 4 vCPUs (AMD EPYC).", "r²SCAN single point, 2 runs (48 atoms): 22 s (16 k-points, spin-polarised) and 27 s (64 k-points) on 16 vCPUs (AMD EPYC).", "r²SCAN single point (48 atoms, 12 k-points): 27 s on 4 vCPUs (AMD EPYC).", "r²SCAN relaxation (48 atoms, 16 k-points, 6 steps): 16 s on 16 vCPUs (AMD EPYC).", "r²SCAN single point with band energies, 3 runs (48 atoms, 16 k-points): from 23 s (bands at 35 k-points) to 32 s (bands at 61 k-points) on 16 vCPUs (AMD EPYC), summing to 84 s.", "r²SCAN+SOC single point with band energies (48 atoms, 12 k-points, bands at 16 k-points): 59 s on 16 vCPUs (AMD EPYC).", "Together these used 59 vCPU-minutes."]}}